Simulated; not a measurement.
{"formula": "Sr5SeS4", "space_group": "C2/m", "property": "point defect", "of": {"defect": "interstitial Se"}, "method": {"name": "HSE06 supercell at one k-point, with the atoms held where r²SCAN+rVV10 left them after a search in PBEsol, and corrected for its size", "program": "VASP 6.6.1, with our DFT code for the band gap and the permittivities, and pydefect 0.10.1 for the correction"}, "notes": ["Charges from +2 to −2 were calculated, in a supercell of 50 atoms whose images lie 10.5 Å apart. There, at one mean-value k-point, away from Γ, VASP relaxed 24 defect structures with PBEsol, and then, with r²SCAN+rVV10, the best at each charge that the defect held. A relaxation stops, often at its first step in the second functional, once it is predicted to gain under 4 meV more in the first or 8 meV in the second, and that gain is counted. One that runs out of steps may have up to 50 meV left. The size correction (after Kumagai and Oba) uses a static permittivity of 10.3.", "VASP then ran HSE06 on six of the defect's structures and on the perfect cell, with the atoms held. Those are the states that were stable in r²SCAN or might become so, and the hybrid hasn't tested any other charge. The valence-band top is the perfect cell's highest level, moved by r²SCAN's step from its k-point to the true top, and the gap of 3.3 eV is HSE06's by our DFT code.", "Only its likeliest places were calculated, so a lower one may have been missed. Only the nearest neighbours are listed, so longer bonds may be left out.", "The remaining notes are on the crystal's structure and ground state.", "The gap in r²SCAN+rVV10 is typically 20 to 30% too narrow, by our tests."], "caution": "Some of these results are doubtful; see the notes after them.", "structure": {"cell": {"a": 14.216, "b": 4.285, "c": 10.502, "beta": 119.5}, "sites": [["Sr", "2a", 0, 0, 0], ["Sr", "4i", 0.2019, 0, 0.8045], ["Sr", "4i", 0.3969, 0, 0.6034], ["Se", "2c", 0, 0, 0.5], ["S", "4i", 0.2007, 0, 0.2981], ["S", "4i", 0.4008, 0, 0.0996]], "relaxed_in": "r²SCAN+rVV10", "starting_structure": "a calculated one from the Alexandria database"}, "values": {"host_band_gap_eV": 3.29, "stable_charges": [2, 0, -2], "further_charges_may_be_stable": true, "transition_levels": [{"charges": "+2/0", "above_valence_band_eV": 0.49, "below_conduction_band_eV": 2.81}, {"charges": "0/-2", "above_valence_band_eV": 3.26, "below_conduction_band_eV": 0.03}]}, "ground_state": {"method": "r²SCAN+rVV10", "program": "our DFT code", "energy_above_hull_meV_per_atom": 5, "magnetic_order": "none"}, "notes_on_the_results": {"notes": ["As the Fermi level rises through the gap, the defect's charge goes from +2 to 0, then −2. (+2/0) lies 0.49 eV above the valence-band top and 2.81 eV below the conduction-band bottom. It takes more than one electron at once, but there the charge +1 lies 0.09 eV higher, so near that a negative U isn't shown. (0/−2) lies 3.26 eV above the valence-band top and 0.03 eV below the conduction-band bottom. It takes more than one electron at once (negative U), and there the charge −1 lies 0.17 eV higher.", "Counting from the valence-band top, the study from r²SCAN+rVV10's energies, in the same gap, has (+2/0) at 0.52 eV; (0/−2) at 3.23 eV.", "At a charge of −2, it has 4 Sr at 2.76 Å and 4 S at 3.10 to 3.14 Å. At a charge of 0, it has 1 S at 2.23 Å, and one S atom has moved 0.9 Å away from it. At a charge of +2, it has 1 S at 2.47 Å, 2 Se at 2.53 Å and 1 Sr at 2.79 Å, and one Sr atom has moved 0.9 Å away from it.", "That near the conduction-band bottom, and at so high a charge, (0/−2) may not lie in the gap at all, given the error of the correction for the cell's size.", "HSE06 often makes so wide a gap too narrow, by a few tenths of an eV or, in the widest, by over 2 eV, so levels may lie further from one edge or both than is given, and one just inside the true gap may be missed."], "on_the_method": {"known_error": "This sort of defect wasn't checked systematically, but donors' levels deeper than 0.1 eV were 0.3 eV from measured ones on average, and anion vacancies' 0.5 eV."}}, "run_times": {"this_property": ["Our DFT code, r²SCAN single point, 2 runs (10 atoms): 6 s (36 k-points) and 16 s (144 k-points) on 4 vCPUs (AMD EPYC).", "Our DFT code, r²SCAN single point with band energies (10 atoms, 36 k-points, bands at 86 k-points): 8 s on 16 vCPUs (AMD EPYC).", "Our DFT code, r²SCAN single point with band energies (10 atoms, 36 k-points, bands at 33 k-points): 13 s on 4 vCPUs (AMD EPYC).", "Our DFT code, HSE06 single point with band energies (10 atoms, 36 k-points, bands at 1 k-point): 43 s on 16 vCPUs (Intel Xeon).", "Our DFT code, r²SCAN single point with band energies (10 atoms, 81 k-points, bands at 4 k-points): 12 s on 4 vCPUs (Intel Xeon).", "Our DFT code, r²SCAN DFPT Γ-point phonons, permittivity and Born charges with their ground state (10 atoms, 36 k-points, further k-points of its own for the field's response): 22 s on 16 vCPUs (Intel Xeon).", "pydefect, finite-size charge corrections, 35 runs: 2 to 5 s each on 4 vCPUs (AMD EPYC), summing to 1.7 min.", "Its runs, timed or not, include those on the perfect crystal, and the semilocal search for the defect's structures."]}}